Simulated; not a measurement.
{"formula": "Pd5Pb3", "space_group": "C2/c", "property": "plasma frequency and Fermi velocity", "method": {"name": "r²SCAN", "program": "The DFT code and BoltzTraP2 26.3.1", "known_error": "In our tests on 28 metals, its plasma frequencies missed the measured ones by 13% in the median and were mostly too high, most of all in the magnets Fe and FeSn, at 1.7 and 2.6 times the measured."}, "notes": ["BoltzTraP2 interpolated the bands from 11970 irreducible k-points. The sums over the Fermi surface are at 300 K, without spin–orbit coupling. The plasma frequency is Drude's, unscreened. All electrons are taken to have one mean free path λ, which isn't calculated. Correlations that make electrons heavier are left out."], "values": {"plasma_frequency_eV": 3.37, "rms_fermi_velocity_1e5_m_per_s": 3.8, "resistivity_times_mean_free_path_1e-16_ohm_m2": 18.1, "lowest_plasma_frequency_eV": 3.21, "highest_plasma_frequency_eV": 3.49, "resistivity_times_mean_free_path_along_best_axis_1e-16_ohm_m2": 17.3, "resistivity_times_mean_free_path_along_worst_axis_1e-16_ohm_m2": 19.6}, "structure": {"cell": {"a": 12.382, "b": 7.746, "c": 7.385, "beta": 121.07}, "sites": [["Pd", "4c", 0.25, 0.25, 0], ["Pd", "8f", 0.0792, 0.2465, 0.1581], ["Pd", "8f", 0.1714, 0.0855, 0.5915], ["Pb", "4e", 0, 0.8897, 0.25], ["Pb", "8f", 0.1482, 0.436, 0.5379]], "relaxed_in": "r²SCAN", "starting_structure": "a calculated one from the Materials Project"}, "ground_state": {"method": "r²SCAN", "program": "dft", "energy_above_hull_meV_per_atom": 10, "magnetic_order": "none"}, "notes_on_the_results": {"notes": ["The plasma frequency is 3.49 eV at 17° from the normal to the ab plane, 3.42 along b and 3.21 at 17° from a, with a root mean square of 3.37. On their own k-mesh, these sums have 0.57 states per eV and atom at the Fermi level.", "The resistivity times λ is 17.3 × 10⁻¹⁶ Ω m² at 8° from the normal to the ab plane, 17.7 along b and 19.6 at 8° from a, with a harmonic mean of 18.1.", "The remaining notes are on the crystal's structure and ground state.", "The crystal's relaxation began in space group C2 with 16 atoms in the primitive cell, and ended within 0.03 Å of the higher symmetry of space group C2/c."]}, "run_times": {"this_property": ["r²SCAN single point with band energies, 33 runs (16 atoms, 150 k-points): from 24 s (bands at 76 k-points) to 2.8 min (bands at 729 k-points) on 16 vCPUs (AMD EPYC), summing to 67 min.", "BoltzTraP2, band interpolation and Boltzmann transport, 4 runs (16 atoms, 6 bands): from 3 s (76 irreducible k-points) to 15 s (1,458 irreducible k-points) on 4 vCPUs (Intel Xeon), summing to 26 s.", "BoltzTraP2, band interpolation and Boltzmann transport, 2 runs (16 atoms, 6 bands): 43 s (4,227 irreducible k-points) and 7.3 min (11,970 irreducible k-points) on 32 vCPUs (Intel Xeon).", "Together these used 22 vCPU-hours."]}}